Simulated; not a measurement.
{"formula": "SrZnSb", "space_group": "C2/m", "property": "effective masses", "method": {"name": "r²SCAN+rVV10 without spin–orbit coupling or phonons, as the bare bands' conductivity masses, averaged over each edge's carriers at 300 K", "program": "The DFT code and BoltzTraP2 26.3.1", "known_error": "In our tests against HSE06 with spin–orbit coupling, r²SCAN's mean masses were 8% off for the electrons of 12 semiconductors and 13% off for the holes of nine, which were mostly too light."}, "notes": ["A carrier's mass is the harmonic mean over directions.", "The distance to the next band is the least at one k-point, among the states within 0.1 eV of the edge.", "Spin–orbit coupling on its heavy atoms can change the masses markedly.", "Coordinates of k are in the reciprocal axes of the conventional cell.", "The remaining notes are on the crystal's structure and ground state.", "Without spin–orbit coupling, a narrow gap in r²SCAN+rVV10 of a compound of Sb, Te, Hg or Tl can be too wide as well as too narrow."], "values": {"electron_mass_mₑ": 0.4, "electron_masses_by_direction_mₑ": {"along b": 0.25, "at 6° from a": 0.33, "at 6° from the normal to the ab plane": 2.5}, "electron_density_of_states_mass_mₑ": 0.86, "effective_density_of_conduction_states_at_300_K_per_cm3": 2e+19, "conduction_bottom_at": "near k = (0.04, 0, −0.37)", "distance_to_the_next_conduction_band_eV": 0.21, "hole_mass_mₑ": 0.45, "hole_masses_by_direction_mₑ": {"along b": 0.31, "at 23° from [10−1]": 0.38, "at 4° from [101]": 1.3}, "hole_density_of_states_mass_mₑ": 0.93, "effective_density_of_valence_states_at_300_K_per_cm3": 2.2e+19, "valence_top_at": "near k = (0.99, 0.08, 0.01)", "distance_to_the_next_valence_band_eV": 0.55}, "structure": {"cell": {"a": 11.036, "b": 4.645, "c": 6.903, "beta": 99.2}, "sites": [["Sr", "4i", 0.122, 0, 0.2694], ["Zn", "4i", 0.3976, 0, 0.0644], ["Sb", "4i", 0.1731, 0, 0.7631]], "relaxed_in": "r²SCAN+rVV10", "starting_structure": "a calculated one from the Alexandria database"}, "ground_state": {"method": "r²SCAN+rVV10", "program": "dft", "energy_above_hull_meV_per_atom": 90, "magnetic_order": "none"}, "run_times": {"this_property": ["r²SCAN+rVV10 single point with band energies, 2 runs (6 atoms, 162 k-points): 9 s (bands at 2 k-points) and 14 s (bands at 86 k-points) on 4 vCPUs (AMD EPYC).", "r²SCAN+rVV10 single point with band energies, 4 runs (6 atoms, 162 k-points): from 6 s (bands at 236 k-points) to 12 s (bands at 320 k-points) on 16 vCPUs (AMD EPYC), summing to 36 s.", "BoltzTraP2, band interpolation and Boltzmann transport (6 atoms, 3 bands, 569 irreducible k-points): 5 s on 4 vCPUs (AMD EPYC).", "Together these used 11 vCPU-minutes."]}}